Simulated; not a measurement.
{"series": "H beside N on the C site of 4H-SiC in a stack of nitrided SiO₂ on the polar faces of 4H-SiC, by its depth at interface 1, the Si face, (0001), of 4H-SiC under nitrided SiO₂", "what_changes": "its depth, and with it the local bonds and strain, which differ from site to site", "about": "These values are gathered from the members' own records, and the series may have further members that aren't given here. A pair of members is compared in the methods that have both. The methods disagree on it if two put it in opposite orders, each by more than any stated margin, and it's otherwise too close to tell if one is within that margin. Signs are counted likewise. A percentage is null where the mean size is within the margin. Agreement between methods doesn't show that they're right.", "quantities": [{"quantity": "the binding energy against the free atoms or radicals, in eV, with the Fermi level at mid-gap in 4H-SiC", "methods_and_checks": ["Plane-wave PAW DFT, with waves that fade out about a cutoff of 510 eV and end at 561, the one k-point (¼, ¼, ¼) and 0.01 eV of Gaussian smearing. The meta-GGA r²SCAN and the screened hybrid HSE06 each relaxed all the atoms, at a fixed lattice. The learned potential PET-MAD proposed the forms. Each defect is in its lowest held charge, and a group such as OH is whole unless a note says otherwise. A layer's band edges are calculated apart, in the same functional on a k-mesh, and lined up by the potential at its inner atoms. They are the bulk material's, and lack a thin layer's confinement, though a monolayer's are those of the lone sheet. A crystal's have r²SCAN's shift from spin–orbit coupling, which nothing else has, and a glass's lie in the tails of its bands. Against 10 measured activation energies of H₂'s reaction with dangling bonds and of the H's loss, with zero-point terms, HSE06 was 0.35 eV off on average (16% of their size). That missed our marks, but beat predicting no change between like cases. The others' mean misses were: HISS 0.36 eV (17%), r²SCAN 0.39 eV (18%). At the Si and Ge of a channel, its barriers counted from H₂ in the gas were on average 0.33 eV too low (21%), and its energies to free an H atom 0.48 eV too high (18%). Some of the measured barriers count from H₂ dissolved in the oxide, which could move that first error by 0.1 eV (6%) either way. Those are all in Si, SiGe, SiC or SiO₂, and no other material's, passivant's or step's energy was checked. r²SCAN's anharmonic X–H stretches were on average 2.6% from 12 measured ones, some of them on free surfaces. That failed our check, as it did no better between like cases than predicting no change. Against 10 measured levels of dangling bonds at Si and SiC under SiO₂, HSE06 was 0.58 eV off on average (28% of the gap). That failed our check, as it did no better between like cases than predicting no change. On Si its +1/0 levels were on average 0.31 eV too low (28%), and its 0/−1 levels 0.13 eV too high (12%). On SiC those of a C adatom over a second-layer C, which may not be the measured centre, were 2.01 eV too high (62%). On the hollow site, which was tried afterwards, its +1/0 level was 0.43 eV too low (13%), and its 0/−1 level 0.92 eV too high (28%). Against 46 measured levels of main-group defects in bulk crystals, placed in the middle of such stacks' channels, HSE06 gave a value for 43, and was 0.13 eV off on average (7% of the gap). That missed our marks, but beat predicting no change between like cases. Against 24 measured levels of transition metals placed likewise, HSE06 was 0.18 eV off on average (13% of the gap). That passed our check. Against 9 measured levels in insulators, which are less surely assigned, HSE06 gave a value for 7, and was 0.54 eV off on average (8% of the insulator's calculated gap), mostly too low. That missed our marks, but beat predicting no change between like cases. Against 36 measured valence offsets at insulators, HSE06 was 0.73 eV off on average (36% of their size), mostly too low. That missed our marks, but beat predicting no change between like cases. HSE06's isotropic hyperfine couplings were a median of 22% from 9 measured ones. That missed our marks, but beat predicting no change between like cases."], "members": [{"member": "at a depth of 1.4 Å (C156, which was bonded to four Si)", "note": "At mid-gap HSE06 has the charge +1 when bare, and +2 with the passivant. With the passivant: In charge +1 the atoms ended in different forms in HSE06 and r²SCAN, so part of their difference is one of structure.", "HSE06": 1.64, "HISS": 1.67, "r²SCAN": 1.5}, {"member": "at a depth of 3.8 Å (C131, which was bonded to four Si)", "note": "At mid-gap HSE06 has the charge +1 when bare, and 0 with the passivant. Bare: In HSE06's charge 0 the unpaired carrier is diffuse, with 29% of its spin near the defect and at most 14% on any atom, and the level +1/0 lies near or past a band edge. So that may be a shallow state which this small cell confines, and whose depth it can't give.", "HSE06": 0.5, "HISS": 0.35, "r²SCAN": 0.69}, {"member": "at a depth of 6.4 Å (C91, which was bonded to four Si)", "note": "At mid-gap HSE06 has the charge +1 when bare, and 0 with the passivant. In HSE06's charge +1 the passivant is beyond a covalent bond's length from every atom of the stack. With the passivant: In charge +2 the atoms ended in different forms in HSE06 and r²SCAN, so part of their difference is one of structure.", "HSE06": 0.48, "HISS": 0.33, "r²SCAN": 0.68}], "agreement": {"margin": 0.05, "all methods": {"on_each_member's_sign": {"agree": 3, "disagree": 0}, "on_each_pair's_order": {"agree": 2, "disagree": 0, "too_close_to_tell": 1}}, "HISS against HSE06": {"on_each_member's_sign": {"agree": 3, "disagree": 0}, "on_each_pair's_order": {"agree": 2, "disagree": 0, "too_close_to_tell": 1}, "mean_difference": -0.09, "mean_absolute_difference_as_percent_of_the_mean_size": 12.6, "mean_absolute_difference_in_changes_between_members_as_percent_of_their_mean_size": 15.5}, "r²SCAN against HSE06": {"on_each_member's_sign": {"agree": 3, "disagree": 0}, "on_each_pair's_order": {"agree": 2, "disagree": 0, "too_close_to_tell": 1}, "mean_difference": 0.0833, "mean_absolute_difference_as_percent_of_the_mean_size": 20.2, "mean_absolute_difference_in_changes_between_members_as_percent_of_their_mean_size": 29.3}}}, {"quantity": "the energy that passivation takes up, in eV, with atoms exchanged with their elements and the Fermi level at mid-gap in 4H-SiC", "methods_and_checks": ["Plane-wave PAW DFT, with waves that fade out about a cutoff of 510 eV and end at 561, the one k-point (¼, ¼, ¼) and 0.01 eV of Gaussian smearing. The meta-GGA r²SCAN and the screened hybrid HSE06 each relaxed all the atoms, at a fixed lattice. The learned potential PET-MAD proposed the forms. Each defect is in its lowest held charge, and a group such as OH is whole unless a note says otherwise. A layer's band edges are calculated apart, in the same functional on a k-mesh, and lined up by the potential at its inner atoms. They are the bulk material's, and lack a thin layer's confinement, though a monolayer's are those of the lone sheet. A crystal's have r²SCAN's shift from spin–orbit coupling, which nothing else has, and a glass's lie in the tails of its bands. Against 10 measured activation energies of H₂'s reaction with dangling bonds and of the H's loss, with zero-point terms, HSE06 was 0.35 eV off on average (16% of their size). That missed our marks, but beat predicting no change between like cases. The others' mean misses were: HISS 0.36 eV (17%), r²SCAN 0.39 eV (18%). At the Si and Ge of a channel, its barriers counted from H₂ in the gas were on average 0.33 eV too low (21%), and its energies to free an H atom 0.48 eV too high (18%). Some of the measured barriers count from H₂ dissolved in the oxide, which could move that first error by 0.1 eV (6%) either way. Those are all in Si, SiGe, SiC or SiO₂, and no other material's, passivant's or step's energy was checked. r²SCAN's anharmonic X–H stretches were on average 2.6% from 12 measured ones, some of them on free surfaces. That failed our check, as it did no better between like cases than predicting no change. Against 10 measured levels of dangling bonds at Si and SiC under SiO₂, HSE06 was 0.58 eV off on average (28% of the gap). That failed our check, as it did no better between like cases than predicting no change. On Si its +1/0 levels were on average 0.31 eV too low (28%), and its 0/−1 levels 0.13 eV too high (12%). On SiC those of a C adatom over a second-layer C, which may not be the measured centre, were 2.01 eV too high (62%). On the hollow site, which was tried afterwards, its +1/0 level was 0.43 eV too low (13%), and its 0/−1 level 0.92 eV too high (28%). Against 46 measured levels of main-group defects in bulk crystals, placed in the middle of such stacks' channels, HSE06 gave a value for 43, and was 0.13 eV off on average (7% of the gap). That missed our marks, but beat predicting no change between like cases. Against 24 measured levels of transition metals placed likewise, HSE06 was 0.18 eV off on average (13% of the gap). That passed our check. Against 9 measured levels in insulators, which are less surely assigned, HSE06 gave a value for 7, and was 0.54 eV off on average (8% of the insulator's calculated gap), mostly too low. That missed our marks, but beat predicting no change between like cases. Against 36 measured valence offsets at insulators, HSE06 was 0.73 eV off on average (36% of their size), mostly too low. That missed our marks, but beat predicting no change between like cases. HSE06's isotropic hyperfine couplings were a median of 22% from 9 measured ones. That missed our marks, but beat predicting no change between like cases."], "members": [{"member": "at a depth of 1.4 Å (C156, which was bonded to four Si)", "note": "At mid-gap HSE06 has the charge +1 when bare, and +2 with the passivant. With the passivant: In charge +1 the atoms ended in different forms in HSE06 and r²SCAN, so part of their difference is one of structure.", "HISS": 0.6}, {"member": "at a depth of 3.8 Å (C131, which was bonded to four Si)", "note": "At mid-gap HSE06 has the charge +1 when bare, and 0 with the passivant. Bare: In HSE06's charge 0 the unpaired carrier is diffuse, with 29% of its spin near the defect and at most 14% on any atom, and the level +1/0 lies near or past a band edge. So that may be a shallow state which this small cell confines, and whose depth it can't give.", "HSE06": 1.77, "HISS": 1.91, "r²SCAN": 1.65}, {"member": "at a depth of 6.4 Å (C91, which was bonded to four Si)", "note": "At mid-gap HSE06 has the charge +1 when bare, and 0 with the passivant. In HSE06's charge +1 the passivant is beyond a covalent bond's length from every atom of the stack. With the passivant: In charge +2 the atoms ended in different forms in HSE06 and r²SCAN, so part of their difference is one of structure.", "HSE06": 1.78, "HISS": 1.93, "r²SCAN": 1.65}]}, {"quantity": "the level +2/+1 with the passivant, in eV over the valence edge of 4H-SiC", "methods_and_checks": ["Plane-wave PAW DFT, with waves that fade out about a cutoff of 510 eV and end at 561, the one k-point (¼, ¼, ¼) and 0.01 eV of Gaussian smearing. The meta-GGA r²SCAN and the screened hybrid HSE06 each relaxed all the atoms, at a fixed lattice. The learned potential PET-MAD proposed the forms. Each defect is in its lowest held charge, and a group such as OH is whole unless a note says otherwise. A layer's band edges are calculated apart, in the same functional on a k-mesh, and lined up by the potential at its inner atoms. They are the bulk material's, and lack a thin layer's confinement, though a monolayer's are those of the lone sheet. A crystal's have r²SCAN's shift from spin–orbit coupling, which nothing else has, and a glass's lie in the tails of its bands. Against 10 measured activation energies of H₂'s reaction with dangling bonds and of the H's loss, with zero-point terms, HSE06 was 0.35 eV off on average (16% of their size). That missed our marks, but beat predicting no change between like cases. The others' mean misses were: HISS 0.36 eV (17%), r²SCAN 0.39 eV (18%). At the Si and Ge of a channel, its barriers counted from H₂ in the gas were on average 0.33 eV too low (21%), and its energies to free an H atom 0.48 eV too high (18%). Some of the measured barriers count from H₂ dissolved in the oxide, which could move that first error by 0.1 eV (6%) either way. Those are all in Si, SiGe, SiC or SiO₂, and no other material's, passivant's or step's energy was checked. r²SCAN's anharmonic X–H stretches were on average 2.6% from 12 measured ones, some of them on free surfaces. That failed our check, as it did no better between like cases than predicting no change. Against 10 measured levels of dangling bonds at Si and SiC under SiO₂, HSE06 was 0.58 eV off on average (28% of the gap). That failed our check, as it did no better between like cases than predicting no change. On Si its +1/0 levels were on average 0.31 eV too low (28%), and its 0/−1 levels 0.13 eV too high (12%). On SiC those of a C adatom over a second-layer C, which may not be the measured centre, were 2.01 eV too high (62%). On the hollow site, which was tried afterwards, its +1/0 level was 0.43 eV too low (13%), and its 0/−1 level 0.92 eV too high (28%). Against 46 measured levels of main-group defects in bulk crystals, placed in the middle of such stacks' channels, HSE06 gave a value for 43, and was 0.13 eV off on average (7% of the gap). That missed our marks, but beat predicting no change between like cases. Against 24 measured levels of transition metals placed likewise, HSE06 was 0.18 eV off on average (13% of the gap). That passed our check. Against 9 measured levels in insulators, which are less surely assigned, HSE06 gave a value for 7, and was 0.54 eV off on average (8% of the insulator's calculated gap), mostly too low. That missed our marks, but beat predicting no change between like cases. Against 36 measured valence offsets at insulators, HSE06 was 0.73 eV off on average (36% of their size), mostly too low. That missed our marks, but beat predicting no change between like cases. HSE06's isotropic hyperfine couplings were a median of 22% from 9 measured ones. That missed our marks, but beat predicting no change between like cases."], "members": [{"member": "at a depth of 1.4 Å (C156, which was bonded to four Si)", "note": "In HSE06 these two charges are never the lowest together. With the passivant: In charge +1 the atoms ended in different forms in HSE06 and r²SCAN, so part of their difference is one of structure.", "HSE06": 2.85, "HISS": 3.29, "TASK": 2.66, "r²SCAN": 2.67}, {"member": "at a depth of 3.8 Å (C131, which was bonded to four Si)", "note": "In HSE06 these two charges are never the lowest together. Bare: In HSE06's charge 0 the unpaired carrier is diffuse, with 29% of its spin near the defect and at most 14% on any atom, and the level +1/0 lies near or past a band edge. So that may be a shallow state which this small cell confines, and whose depth it can't give.", "HSE06": 2.1, "HISS": 2.47, "TASK": 1.79, "r²SCAN": 1.6}, {"member": "at a depth of 6.4 Å (C91, which was bonded to four Si)", "note": "In HSE06 these two charges are never the lowest together. In HSE06's charge +1 the passivant is beyond a covalent bond's length from every atom of the stack. With the passivant: In charge +2 the atoms ended in different forms in HSE06 and r²SCAN, so part of their difference is one of structure.", "HSE06": 1.86, "HISS": 2.24, "TASK": 1.66, "r²SCAN": 1.44}], "agreement": {"margin": 0.05, "HISS against HSE06": {"on_each_member's_sign": {"agree": 3, "disagree": 0}, "on_each_pair's_order": {"agree": 3, "disagree": 0}, "mean_difference": 0.397, "mean_absolute_difference_as_percent_of_the_mean_size": 17.5, "mean_absolute_difference_in_changes_between_members_as_percent_of_their_mean_size": 7.1}, "TASK against HSE06": {"on_each_member's_sign": {"agree": 3, "disagree": 0}, "on_each_pair's_order": {"agree": 3, "disagree": 0}, "mean_difference": -0.233, "mean_absolute_difference_as_percent_of_the_mean_size": 10.3, "mean_absolute_difference_in_changes_between_members_as_percent_of_their_mean_size": 12.1}, "r²SCAN against HSE06": {"on_each_member's_sign": {"agree": 3, "disagree": 0}, "on_each_pair's_order": {"agree": 3, "disagree": 0}, "mean_difference": -0.367, "mean_absolute_difference_as_percent_of_the_mean_size": 16.2, "mean_absolute_difference_in_changes_between_members_as_percent_of_their_mean_size": 32.3}}}, {"quantity": "the level +2/0 with the passivant, in eV over the valence edge of 4H-SiC", "methods_and_checks": ["Plane-wave PAW DFT, with waves that fade out about a cutoff of 510 eV and end at 561, the one k-point (¼, ¼, ¼) and 0.01 eV of Gaussian smearing. The meta-GGA r²SCAN and the screened hybrid HSE06 each relaxed all the atoms, at a fixed lattice. The learned potential PET-MAD proposed the forms. Each defect is in its lowest held charge, and a group such as OH is whole unless a note says otherwise. A layer's band edges are calculated apart, in the same functional on a k-mesh, and lined up by the potential at its inner atoms. They are the bulk material's, and lack a thin layer's confinement, though a monolayer's are those of the lone sheet. A crystal's have r²SCAN's shift from spin–orbit coupling, which nothing else has, and a glass's lie in the tails of its bands. Against 10 measured activation energies of H₂'s reaction with dangling bonds and of the H's loss, with zero-point terms, HSE06 was 0.35 eV off on average (16% of their size). That missed our marks, but beat predicting no change between like cases. The others' mean misses were: HISS 0.36 eV (17%), r²SCAN 0.39 eV (18%). At the Si and Ge of a channel, its barriers counted from H₂ in the gas were on average 0.33 eV too low (21%), and its energies to free an H atom 0.48 eV too high (18%). Some of the measured barriers count from H₂ dissolved in the oxide, which could move that first error by 0.1 eV (6%) either way. Those are all in Si, SiGe, SiC or SiO₂, and no other material's, passivant's or step's energy was checked. r²SCAN's anharmonic X–H stretches were on average 2.6% from 12 measured ones, some of them on free surfaces. That failed our check, as it did no better between like cases than predicting no change. Against 10 measured levels of dangling bonds at Si and SiC under SiO₂, HSE06 was 0.58 eV off on average (28% of the gap). That failed our check, as it did no better between like cases than predicting no change. On Si its +1/0 levels were on average 0.31 eV too low (28%), and its 0/−1 levels 0.13 eV too high (12%). On SiC those of a C adatom over a second-layer C, which may not be the measured centre, were 2.01 eV too high (62%). On the hollow site, which was tried afterwards, its +1/0 level was 0.43 eV too low (13%), and its 0/−1 level 0.92 eV too high (28%). Against 46 measured levels of main-group defects in bulk crystals, placed in the middle of such stacks' channels, HSE06 gave a value for 43, and was 0.13 eV off on average (7% of the gap). That missed our marks, but beat predicting no change between like cases. Against 24 measured levels of transition metals placed likewise, HSE06 was 0.18 eV off on average (13% of the gap). That passed our check. Against 9 measured levels in insulators, which are less surely assigned, HSE06 gave a value for 7, and was 0.54 eV off on average (8% of the insulator's calculated gap), mostly too low. That missed our marks, but beat predicting no change between like cases. Against 36 measured valence offsets at insulators, HSE06 was 0.73 eV off on average (36% of their size), mostly too low. That missed our marks, but beat predicting no change between like cases. HSE06's isotropic hyperfine couplings were a median of 22% from 9 measured ones. That missed our marks, but beat predicting no change between like cases."], "members": [{"member": "at a depth of 1.4 Å (C156, which was bonded to four Si)", "note": "With the passivant: In charge +1 the atoms ended in different forms in HSE06 and r²SCAN, so part of their difference is one of structure.", "HSE06": 2.13, "HISS": 2.41, "TASK": 1.79, "r²SCAN": 1.71}, {"member": "at a depth of 3.8 Å (C131, which was bonded to four Si)", "note": "Bare: In HSE06's charge 0 the unpaired carrier is diffuse, with 29% of its spin near the defect and at most 14% on any atom, and the level +1/0 lies near or past a band edge. So that may be a shallow state which this small cell confines, and whose depth it can't give.", "HSE06": 1.44, "HISS": 1.83, "TASK": 1.08, "r²SCAN": 1.06}, {"member": "at a depth of 6.4 Å (C91, which was bonded to four Si)", "note": "In HSE06's charge +1 the passivant is beyond a covalent bond's length from every atom of the stack. With the passivant: In charge +2 the atoms ended in different forms in HSE06 and r²SCAN, so part of their difference is one of structure.", "HSE06": 1.16, "HISS": 1.47, "TASK": 0.82, "r²SCAN": 0.77}], "agreement": {"margin": 0.05, "HISS against HSE06": {"on_each_member's_sign": {"agree": 3, "disagree": 0}, "on_each_pair's_order": {"agree": 3, "disagree": 0}, "mean_difference": 0.327, "mean_absolute_difference_as_percent_of_the_mean_size": 20.7, "mean_absolute_difference_in_changes_between_members_as_percent_of_their_mean_size": 11.3}, "TASK against HSE06": {"on_each_member's_sign": {"agree": 3, "disagree": 0}, "on_each_pair's_order": {"agree": 3, "disagree": 0}, "mean_difference": -0.347, "mean_absolute_difference_as_percent_of_the_mean_size": 22.0, "mean_absolute_difference_in_changes_between_members_as_percent_of_their_mean_size": 2.1}, "r²SCAN against HSE06": {"on_each_member's_sign": {"agree": 3, "disagree": 0}, "on_each_pair's_order": {"agree": 3, "disagree": 0}, "mean_difference": -0.397, "mean_absolute_difference_as_percent_of_the_mean_size": 25.2, "mean_absolute_difference_in_changes_between_members_as_percent_of_their_mean_size": 4.1}}}, {"quantity": "the level +1/0 with the passivant, in eV over the valence edge of 4H-SiC", "methods_and_checks": ["Plane-wave PAW DFT, with waves that fade out about a cutoff of 510 eV and end at 561, the one k-point (¼, ¼, ¼) and 0.01 eV of Gaussian smearing. The meta-GGA r²SCAN and the screened hybrid HSE06 each relaxed all the atoms, at a fixed lattice. The learned potential PET-MAD proposed the forms. Each defect is in its lowest held charge, and a group such as OH is whole unless a note says otherwise. A layer's band edges are calculated apart, in the same functional on a k-mesh, and lined up by the potential at its inner atoms. They are the bulk material's, and lack a thin layer's confinement, though a monolayer's are those of the lone sheet. A crystal's have r²SCAN's shift from spin–orbit coupling, which nothing else has, and a glass's lie in the tails of its bands. Against 10 measured activation energies of H₂'s reaction with dangling bonds and of the H's loss, with zero-point terms, HSE06 was 0.35 eV off on average (16% of their size). That missed our marks, but beat predicting no change between like cases. The others' mean misses were: HISS 0.36 eV (17%), r²SCAN 0.39 eV (18%). At the Si and Ge of a channel, its barriers counted from H₂ in the gas were on average 0.33 eV too low (21%), and its energies to free an H atom 0.48 eV too high (18%). Some of the measured barriers count from H₂ dissolved in the oxide, which could move that first error by 0.1 eV (6%) either way. Those are all in Si, SiGe, SiC or SiO₂, and no other material's, passivant's or step's energy was checked. r²SCAN's anharmonic X–H stretches were on average 2.6% from 12 measured ones, some of them on free surfaces. That failed our check, as it did no better between like cases than predicting no change. Against 10 measured levels of dangling bonds at Si and SiC under SiO₂, HSE06 was 0.58 eV off on average (28% of the gap). That failed our check, as it did no better between like cases than predicting no change. On Si its +1/0 levels were on average 0.31 eV too low (28%), and its 0/−1 levels 0.13 eV too high (12%). On SiC those of a C adatom over a second-layer C, which may not be the measured centre, were 2.01 eV too high (62%). On the hollow site, which was tried afterwards, its +1/0 level was 0.43 eV too low (13%), and its 0/−1 level 0.92 eV too high (28%). Against 46 measured levels of main-group defects in bulk crystals, placed in the middle of such stacks' channels, HSE06 gave a value for 43, and was 0.13 eV off on average (7% of the gap). That missed our marks, but beat predicting no change between like cases. Against 24 measured levels of transition metals placed likewise, HSE06 was 0.18 eV off on average (13% of the gap). That passed our check. Against 9 measured levels in insulators, which are less surely assigned, HSE06 gave a value for 7, and was 0.54 eV off on average (8% of the insulator's calculated gap), mostly too low. That missed our marks, but beat predicting no change between like cases. Against 36 measured valence offsets at insulators, HSE06 was 0.73 eV off on average (36% of their size), mostly too low. That missed our marks, but beat predicting no change between like cases. HSE06's isotropic hyperfine couplings were a median of 22% from 9 measured ones. That missed our marks, but beat predicting no change between like cases."], "members": [{"member": "at a depth of 1.4 Å (C156, which was bonded to four Si)", "note": "In HSE06 these two charges are never the lowest together. With the passivant: In charge +1 the atoms ended in different forms in HSE06 and r²SCAN, so part of their difference is one of structure.", "HSE06": 1.42, "HISS": 1.53, "TASK": 0.92, "r²SCAN": 0.75}, {"member": "at a depth of 3.8 Å (C131, which was bonded to four Si)", "note": "In HSE06 these two charges are never the lowest together. Bare: In HSE06's charge 0 the unpaired carrier is diffuse, with 29% of its spin near the defect and at most 14% on any atom, and the level +1/0 lies near or past a band edge. So that may be a shallow state which this small cell confines, and whose depth it can't give.", "HSE06": 0.78, "HISS": 1.18, "TASK": 0.37, "r²SCAN": 0.51}, {"member": "at a depth of 6.4 Å (C91, which was bonded to four Si)", "note": "In HSE06 these two charges are never the lowest together. In HSE06's charge +1 the passivant is beyond a covalent bond's length from every atom of the stack. With the passivant: In charge +2 the atoms ended in different forms in HSE06 and r²SCAN, so part of their difference is one of structure.", "HSE06": 0.46, "HISS": 0.7, "TASK": -0.03, "r²SCAN": 0.09}], "agreement": {"margin": 0.05, "HISS against HSE06": {"on_each_member's_sign": {"agree": 3, "disagree": 0}, "on_each_pair's_order": {"agree": 3, "disagree": 0}, "mean_difference": 0.25, "mean_absolute_difference_as_percent_of_the_mean_size": 28.2, "mean_absolute_difference_in_changes_between_members_as_percent_of_their_mean_size": 30.2}, "TASK against HSE06": {"on_each_member's_sign": {"agree": 2, "disagree": 0, "too_close_to_tell": 1}, "on_each_pair's_order": {"agree": 3, "disagree": 0}, "mean_difference": -0.467, "mean_absolute_difference_as_percent_of_the_mean_size": 52.6, "mean_absolute_difference_in_changes_between_members_as_percent_of_their_mean_size": 9.4}, "r²SCAN against HSE06": {"on_each_member's_sign": {"agree": 3, "disagree": 0}, "on_each_pair's_order": {"agree": 3, "disagree": 0}, "mean_difference": -0.437, "mean_absolute_difference_as_percent_of_the_mean_size": 49.2, "mean_absolute_difference_in_changes_between_members_as_percent_of_their_mean_size": 41.7}}}]}